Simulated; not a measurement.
{"formula": "CaCu6Ge2", "space_group": "P4/mmm", "property": "relaxed structure and formation energy", "method": {"name": "r²SCAN", "program": "dft", "known_error": "On alloys and other crystals with few anions or none in our tests, it missed measured formation enthalpies by 0.05 eV per atom and volumes by 1.5% on average. Its competing phases and elements may have used any of our builds. Put on one zero, their energies agreed within 0.13 meV per atom in nine of ten, but about one magnetic run in fifty ended in another state."}, "notes": ["A learned potential took the relaxation's first steps, and DFT finished it. No distortion of lower symmetry was looked for, except any that an order of spins or orbitals brings, so the crystal may be unstable against one.", "The hull is built from a list of measured and predicted phases of these elements, in the same method. Most of those were relaxed by a learned potential and then loosely by DFT, which in a few left the potential's cell as it was.", "In our tests the cohesive energies of 22 transition metals missed by 0.4 eV per atom on average, and a compound carries its elements' errors in proportion.", "The states at the Fermi level are averaged over about 0.1 eV.", "A label such as Cu1 counts that element's sites, in the structure's order.", "The formation energy is relative to fcc Ca, fcc Cu and diamond Ge.", "Our list of phases has no other structure of this formula, so none was compared."], "values": {"formation_energy_eV_per_atom": -0.182, "energy_above_hull_meV_per_atom": 48, "cohesive_energy_eV_per_atom": 3.87, "band_gap_eV": 0.0, "states_at_fermi_level_per_eV_per_atom": 0.28, "unenhanced_sommerfeld_coefficient_mJ_per_K2_per_mol_of_atoms": 0.65, "density_g_per_cm3": 7.1, "volume_Å3_per_atom": 14.72, "magnetic_order": "none", "dimensions_of_bonding": 3, "is_polar": false, "nearest_neighbours_Å": {"Cu–Ge": 2.42, "Cu–Cu": 2.48, "Ca–Ge": 3.16}, "neighbours": {"Ca": "8 Ge at 3.16 Å and 8 Cu at 3.26 Å", "Cu1": "12 Cu (8 at 2.48 and 4 at 2.90 Å) [distorted cuboctahedron]", "Cu2": "12 Cu (8 at 2.48 and 4 at 2.90 Å) and 2 Ge at 2.68 Å", "Cu3": "2 Ge at 2.42 Å, 9 Cu (4 at 2.48, 1 at 2.81 and 4 at 2.90 Å) and 2 Ca at 3.26 Å", "Ge": "5 Cu (4 at 2.42 and 1 at 2.68 Å), 1 Ge at 2.51 Å and 4 Ca at 3.16 Å"}, "lowest_mixture_of_other_formulas": [{"formula": "CaCu2Ge2", "space_group": "I4/mmm", "share_of_atoms": 0.556, "formation_energy_eV_per_atom": -0.414, "structure_is_from": "the Materials Project"}, {"formula": "Cu", "share_of_atoms": 0.444}], "energy_above_that_mixture_meV_per_atom": 48}, "structure": {"cell": {"a": 4.101, "c": 7.878}, "sites": [["Ca", "1a", 0, 0, 0], ["Cu", "1b", 0, 0, 0.5], ["Cu", "1d", 0.5, 0.5, 0.5], ["Cu", "4i", 0, 0.5, 0.322], ["Ge", "2h", 0.5, 0.5, 0.1595]], "relaxed_in": "r²SCAN", "before_relaxation": {"source": "a calculated one from the Alexandria database", "space_group": "P4/mmm", "cell": {"a": 4.168, "c": 7.906}, "sites": [["Ca", "1a", 0, 0, 0], ["Cu", "1b", 0, 0, 0.5], ["Cu", "1d", 0.5, 0.5, 0.5], ["Cu", "4i", 0, 0.5, 0.3207], ["Ge", "2h", 0.5, 0.5, 0.1595]]}}, "notes_on_the_results": {"notes": ["The relaxed crystal is itself among the listed phases, one from Alexandria.", "No lower state came from starting with parallel spins."]}, "run_times": {"relaxation_and_ground_state": ["The learned potential PET-MAD, first guess at the structure, which DFT may not use (9 atoms): 15 s on 4 vCPUs (Intel Xeon).", "r²SCAN single point, 5 runs (9 atoms): from 6 s (216 k-points, light settings) to 16 s (216 k-points, spin-polarised, light settings) on 4 vCPUs (Intel Xeon), summing to 62 s.", "r²SCAN relaxation, 2 runs (9 atoms, 4 steps): 17 s (294 k-points) and 17 s (648 k-points) on 4 vCPUs (AMD EPYC).", "r²SCAN single point with band energies (9 atoms, 384 k-points, bands at 160 k-points): 13 s on 16 vCPUs (AMD EPYC).", "Together these used 11 vCPU-minutes."]}}